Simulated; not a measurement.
{"title": "On NiCl₂(10-14), one Ni atom takes 2 C₂H₅ in exchange for the surface's halide", "sort": "ligand exchange", "process": "A model of a step in thermal atomic layer etching. Materials and reagents are varied systematically, so this pair needn't be a known or workable etch.", "surface": "NiCl₂(10-14). The reacting atom is one of the top Ni atoms, chosen for its low coordination. It starts with 5 Cl as neighbours, of which no Cl is terminal.", "notation": "Each energy is that of its equation's right side less the left, so it's negative where energy is released. What isn't in square brackets is a gas.", "series": [{"series": "On chlorides, heavier halides and chlorinated surfaces, a metal atom takes 2 C₂H₅ in exchange for the surface's halide", "what_changes": "the surface", "here": "NiCl₂(10-14)"}, {"series": "On the (10-14) face of a dichloride of the CdCl₂ type, a metal atom takes 2 C₂H₅ in exchange for the surface's halide", "what_changes": "the compound", "here": "NiCl₂"}, {"series": "On NiCl₂(10-14), one Ni atom takes 2 of an anionic ligand in exchange for the surface's halide", "what_changes": "the ligand", "here": "C₂H₅"}, {"series": "On NiCl₂(10-14), one Ni atom takes one C₂H₅ after another", "what_changes": "their number", "here": 2}, {"series": "On chlorides, heavier halides and chlorinated surfaces, a metal atom takes as many C₂H₅ as its valence", "what_changes": "the surface", "here": "NiCl₂(10-14)"}], "method": {"slab": "The slab was cut from the crystal, at r²SCAN+rVV10's lattice, as a stoichiometric and nonpolar one whose ending the learned potential PET-MAD chose. Both its sides were relaxed in r²SCAN+rVV10 before its lowest atoms were held. Its ions start in high spin, all parallel. The searches for lower electronic states keep that order, and no Hubbard U is used. For this record DFT relaxed all but the 18 held atoms of the slab's 72 (Ni₂₄Cl₄₈), in a periodic cell of 12.48 by 12.48 Å at 112° (1.44 nm²) that is 27.5 Å high.", "dft": "Plane-wave PAW DFT in our DFT code, with a cutoff of 570 eV (around which the plane waves fade out), the Γ point alone, Gaussian smearing of 0.02 eV and a dipole correction. Each gas is one molecule in a box, at the same cutoff. Structures were converged on r²SCAN+rVV10's own forces, to 0.03 eV/Å unless a doubt says otherwise, by our optimiser, in which a learned potential only chooses the next point. Each energy is then a single point with a search for lower electronic states, magnetic ones included. The values in HSE06-D3(BJ), rev-vdW-DF2, RPBE and ωB97M-V are such single points on r²SCAN+rVV10's structures, and not those methods' own minima or saddles. RPBE has no dispersion term, so can put a state that dispersion binds, as it does a large adsorbed molecule, far too high.", "search": "Each changed surface was searched with the potential PET-MAD-S 1.6, learned from r²SCAN without spin, with D3(BJ) added, in 336 to 576 relaxations from random starts, short hot dynamics, ligands placed anew and hops of anions. That potential was shown Mg in place of Ni, and Zn for the reacting atom, and in a second search Ni itself there, for low spin. The lowest forms were then annealed and ranked again by a second learned potential, for further starts. Only forms in which every ligand is whole and bonded to the reacting atom, and no other metal atom has moved by over 1.6 Å, were counted. Those counts include a deeper search, from new starts and with more moves of anions, for the surface with 2 C₂H₅ on its Ni atom and 2 Cl fewer and the surface without its Ni atom and 2 Cl. The vacancy was also searched without the limit on moves, which gained 0.1 eV at most. Molecules' shapes and spins were searched with the learned potential OrbMol-v2. DFT relaxed the lowest one or few of each, and its own lowest is given. A lower form may exist.", "crystal": "The bulk crystal is NiCl₂ in the space group R-3m, relaxed in r²SCAN+rVV10, with a 7×7×7 mesh of k-points. It starts as a ferromagnet, and its largest moment in μB ends at 1.7 in HSE06-D3(BJ), 1.5 in RPBE, 1.4 in rev-vdW-DF2, 1.6 in r²SCAN+rVV10 and 1.7 in ωB97M-V."}, "known_errors": ["This sort missed our check against the temperatures at which chlorosilanes and TiCl₄ begin to etch fluoride powders, which tests only an order. Over 17 cases, the energy of an atom's whole removal from one flat face in r²SCAN+rVV10 put 28 of 38 like pairs (74%) in the measured order, where the mark was 75% and chance gives 50%. Those cases rest on seven slabs, and no other ligand or sort of surface was tested.", "A search with twice the effort and another seed led DFT to a form of one of the changed surfaces over 0.1 eV lower in 11 of 46 repeated cases (by up to 1.33 eV). Those repeats were made without any deeper search. On halides, slabs with 1.5 to 2.1 times the atoms changed 12 cases' energies by 0.076 eV on average (2.1% of their mean size), and by at most 0.22. VASP, on the same structures and where it found the same total moments, changed 26 cases' energies by 0.035 eV on average (1.3% of their mean size), and by at most 0.18. A finer k-mesh changed 24 cases' energies by 0.007 eV on average (0.2% of their mean size), and by at most 0.08.", "With two or more ligands on the atom, one search alone can miss a far lower form. ", "Molecules and crystals passed our check of the changes between like cases, against measured or tabulated enthalpies, which include the vibrations that these energies lack. r²SCAN+rVV10's mean errors, with their shares of the enthalpies' mean size, were 0.17 eV (5%) for 19 sublimations of halides, 0.10 eV (9%) for 13 gaseous dimers and adducts, 0.31 eV (33%) for 9 gas reactions that each exchange two to four F for Cl (half of it from InF₃ alone) and 0.33 eV (35%) for 4 reactions that form gaseous acetylacetonates. In the first two groups its values mostly lie above the enthalpies. On r²SCAN+rVV10's structures the four shares were 4, 8, 50 and 52% in HSE06-D3(BJ); 11, 10, 39 and 46% in rev-vdW-DF2; 43, 42, 41 and 53% in RPBE; 4, 5, 35 and 24% in ωB97M-V.", "Energies are electronic ones, extrapolated to no smearing, with no zero-point, thermal or entropy terms and no spin–orbit coupling. They hold for this slab and coverage, and the slab's size wasn't varied for this case.", "These are differences between minima. No barrier was calculated, nor any decomposition of the ligands, and each gas is the one written molecule, though some would condense or form larger ones."], "doubts": ["Some of these results are doubtful; see the notes after them."], "values": [{"quantity": "energy to take up the last ligand from its acid", "definition": "[the surface with 1 C₂H₅ on its Ni atom and 1 Cl fewer] + C₂H₆ → [the surface with 2 C₂H₅ on its Ni atom and 2 Cl fewer] + HCl", "eV": {"r²SCAN+rVV10": 1.78, "HSE06-D3(BJ)": 2.3, "rev-vdW-DF2": 1.06, "RPBE": 1.08}, "agreement": "The 3 methods with dispersion agree on the sign, and span 1.24 eV, or 70% of r²SCAN+rVV10's value. RPBE, without dispersion, has the same sign as r²SCAN+rVV10."}, {"quantity": "energy for the atom to leave with its ligands", "definition": "[the surface with 2 C₂H₅ on its Ni atom and 2 Cl fewer] → [the surface without its Ni atom and 2 Cl] + Ni(C₂H₅)₂", "eV": {"r²SCAN+rVV10": 2.15, "HSE06-D3(BJ)": 1.87, "rev-vdW-DF2": 2.05, "RPBE": 0.66}, "agreement": "The 3 methods with dispersion agree on the sign, and span 0.28 eV, or 13% of r²SCAN+rVV10's value. RPBE, without dispersion, has the same sign as r²SCAN+rVV10."}, {"quantity": "energy for the atom to leave as its plain halide", "definition": "[the starting surface] → [the surface without its Ni atom and 2 Cl] + NiCl₂", "eV": {"r²SCAN+rVV10": 3.42, "HSE06-D3(BJ)": 3.31, "rev-vdW-DF2": 2.75, "RPBE": 1.39, "ωB97M-V": 3.47}, "agreement": "The 4 methods with dispersion agree on the sign, and span 0.72 eV, or 21% of r²SCAN+rVV10's value. RPBE, without dispersion, has the same sign as r²SCAN+rVV10."}, {"quantity": "energy of the whole removal from this site", "definition": "[the starting surface] + 2 C₂H₆ → [the surface without its Ni atom and 2 Cl] + Ni(C₂H₅)₂ + 2 HCl", "eV": {"r²SCAN+rVV10": 6.4, "HSE06-D3(BJ)": 6.68, "rev-vdW-DF2": 5.13, "RPBE": 4.21, "ωB97M-V": 6.85}, "agreement": "The 4 methods with dispersion agree on the sign, and span 1.72 eV, or 27% of r²SCAN+rVV10's value. RPBE, without dispersion, has the same sign as r²SCAN+rVV10."}, {"quantity": "energy of the whole removal from the bulk crystal", "definition": "[one Ni atom's share of the bulk crystal] + 2 C₂H₆ → Ni(C₂H₅)₂ + 2 HCl", "eV": {"r²SCAN+rVV10": 5.59, "HSE06-D3(BJ)": 5.94, "rev-vdW-DF2": 4.41, "RPBE": 3.71, "ωB97M-V": 6.01}, "agreement": "The 4 methods with dispersion agree on the sign, and span 1.60 eV, or 29% of r²SCAN+rVV10's value. RPBE, without dispersion, has the same sign as r²SCAN+rVV10."}], "notes": ["For the surface with 1 C₂H₅ on its Ni atom and 1 Cl fewer, a form whose total moment is 2 μB smaller lies only 0.04 eV higher in r²SCAN+rVV10. The other methods didn't calculate it.", "In RPBE and rev-vdW-DF2 a slab has next to no gap where r²SCAN+rVV10 gives it one, so those values are less sure.", "HSE06-D3(BJ)'s values are less sure, since the program warned of the surface with 1 C₂H₅ on its Ni atom and 1 Cl fewer (dispersion reference change)."], "states": {"about": "All of these are r²SCAN+rVV10's, unless a key names another method. An atom's number is its place in the cell, and a bonded neighbour is any atom within about 1.3 times the sum of the covalent radii. Atoms' moments are Hirshfeld's. A slab's gap and edges are those of the whole thin slab at its k-points, surface states and underside included, so they aren't the material's own. Where a molecule has no bound empty level, its LUMO is a state of its box. The dipole is the whole cell's, and is positive where its positive end is on top. Numbers differ from state to state. Positions are those of the reacting atom, its ligands and their bonded neighbours, or of the atoms around a vacancy, with the vacuum along +z.", "each": [{"state": "the starting surface", "formula": "Ni₂₄Cl₄₈", "bonded_neighbours_Å": {"Ni23": "Cl61 2.30, Cl66 2.30, Cl48 2.32, Cl58 2.41, Cl57 2.41"}, "bonds_that_tie_it_to_the_surface_Å": {"Ni23": [2.3, 2.3, 2.32, 2.41, 2.41]}, "bader_charges_e": {"Ni23": 1.11}, "moments_muB": {"cell": 48.0, "Ni23": 1.62, "sizes on the other Ni": "1.59 to 1.62"}, "gap_eV": {"r²SCAN+rVV10": 1.77, "HSE06-D3(BJ)": 3.66}, "band_edges_from_the_vacuum_eV": {"r²SCAN+rVV10": {"highest_filled": -6.74, "lowest_empty": -4.97}, "HSE06-D3(BJ)": {"highest_filled": -7.54, "lowest_empty": -3.88}}, "dipole_e_Å": 0.0, "positions_Å": "Ni23 9.66 1.98 13.49; Cl48 9.74 2.10 11.17; Cl57 9.17 4.34 13.56; Cl58 12.03 2.41 13.56; Cl61 10.26 -0.20 13.86; Cl66 7.41 1.73 13.87"}, {"state": "the surface with 1 C₂H₅ on its Ni atom and 1 Cl fewer", "formula": "Ni₂₄C₂H₅Cl₄₇", "other_starts_relaxed_by_dft_lie_higher_by_eV": [0.0, 0.04, 0.04, 0.16, 0.16, 0.2, 0.41], "bonded_neighbours_Å": {"Ni23": "C72 1.99, Cl65 2.35, Cl48 2.37, Cl57 2.49, Cl58 2.50"}, "bonds_that_tie_it_to_the_surface_Å": {"Ni23": [2.35, 2.37, 2.49, 2.5]}, "ligands'_bonds_to_metal_atoms_Å": ["C₂H₅: C72–Ni23 1.99"], "rise_from_its_starting_place_Å": 0.05, "bader_charges_e": {"Ni23": 0.99, "C72": -0.27, "sum over the ligands": -0.35}, "moments_muB": {"cell": 48.0, "Ni23": 1.6, "sizes on the other Ni": "1.59 to 1.62"}, "gap_eV": {"r²SCAN+rVV10": 0.49, "HSE06-D3(BJ)": 2.25}, "dipole_e_Å": 0.18}, {"state": "the surface with 2 C₂H₅ on its Ni atom and 2 Cl fewer", "formula": "Ni₂₄C₄H₁₀Cl₄₆", "other_starts_relaxed_by_dft_lie_higher_by_eV": [0.0, 0.1, 0.12, 0.17, 0.29], "bonded_neighbours_Å": {"Ni23": "C71 1.90, C78 1.92, Cl64 2.30, Cl48 2.45"}, "bonds_that_tie_it_to_the_surface_Å": {"Ni23": [2.3, 2.45]}, "ligands'_bonds_to_metal_atoms_Å": ["C₂H₅: C71–Ni23 1.90", "C₂H₅: C78–Ni22 2.34, C78–Ni23 1.92"], "rise_from_its_starting_place_Å": 0.25, "bader_charges_e": {"Ni23": 0.64, "C71": -0.14, "C78": -0.16, "sum over the ligands": -0.35}, "moments_muB": {"cell": 46.0, "Ni23": 0.44, "sizes on the other Ni": "1.38 to 1.63"}, "gap_eV": {"r²SCAN+rVV10": 0.4, "HSE06-D3(BJ)": 2.11}, "band_edges_from_the_vacuum_eV": {"r²SCAN+rVV10": {"highest_filled": -5.35, "lowest_empty": -4.95}, "HSE06-D3(BJ)": {"highest_filled": -6.06, "lowest_empty": -3.95}}, "dipole_e_Å": 0.32, "positions_Å": "Ni22 6.99 4.09 13.59; Ni23 8.78 2.46 13.74; Cl48 9.70 2.20 11.48; Cl64 9.28 4.70 13.53; C71 8.50 0.60 14.02; C72 9.83 -0.14 13.94; H73 8.02 0.39 14.98; H74 7.82 0.30 13.22; H75 10.52 0.19 14.73; H76 10.30 -0.03 12.96; H77 9.68 -1.22 14.10; C78 7.84 2.82 15.36; C79 8.89 2.85 16.47; H80 7.35 3.84 15.41; H81 7.04 2.11 15.57; H82 9.68 3.57 16.26; H83 8.44 3.10 17.43; H84 9.35 1.86 16.57"}, {"state": "C₂H₆", "formula": "C₂H₆", "bonded_neighbours_Å": {"H1": "C2 1.09"}, "bader_charges_e": {"H1": -0.02, "C2": 0.06}}, {"state": "HCl", "formula": "HCl", "bonded_neighbours_Å": {"H1": "Cl2 1.28"}, "bader_charges_e": {"H1": 0.29, "Cl2": -0.29}}, {"state": "the surface without its Ni atom and 2 Cl", "formula": "Ni₂₃Cl₄₆", "other_starts_relaxed_by_dft_lie_higher_by_eV": [0.0, 1.11], "bonded_neighbours_Å": {"Cl47": "Ni19 2.32, Ni16 2.32", "Cl57": "Ni23 2.20, Ni19 2.41", "Cl56": "Ni22 2.20, Ni16 2.41", "Ni23": "Cl57 2.20, Cl59 2.24, Cl60 2.29, Cl58 2.30", "Ni22": "Cl56 2.20, Cl63 2.24, Cl54 2.29, Cl45 2.29", "Cl59": "Ni23 2.24, Ni17 2.34", "Ni21": "Cl52 2.36, Cl53 2.37, Cl55 2.38, Cl58 2.40, Cl33 2.40, Cl60 2.44", "Ni17": "Cl61 2.29, Cl33 2.32, Cl59 2.34, Cl48 2.39, Cl60 2.41"}, "moments_muB": {"cell": 46.0, "sizes on the other Ni": "1.59 to 1.64"}, "gap_eV": {"r²SCAN+rVV10": 1.41, "HSE06-D3(BJ)": 3.27}, "dipole_e_Å": 0.2, "positions_Å": "Ni17 15.47 -1.84 13.50; Ni21 15.00 0.59 11.11; Ni22 6.77 4.25 13.47; Ni23 12.85 0.17 13.47; Cl47 9.73 2.09 11.12; Cl56 8.97 4.28 13.61; Cl57 12.05 2.21 13.61; Cl59 13.18 -2.00 13.97"}, {"state": "Ni(C₂H₅)₂", "formula": "NiC₄H₁₀", "other_starts_relaxed_by_dft_lie_higher_by_eV": [0.85], "bonded_neighbours_Å": {"Ni1": "H6 1.63, H15 1.63, C2 1.86, C9 1.86, C3 2.06, C10 2.06"}, "bader_charges_e": {"Ni1": 0.46, "C2": -0.15, "C9": -0.15}, "homo_lumo_gap_eV": {"r²SCAN+rVV10": 3.61, "HSE06-D3(BJ)": 4.91}, "positions_Å": "Ni1 8.90 7.73 8.33; C2 10.03 8.16 9.74; C3 10.73 7.07 8.99; H4 9.67 7.91 10.73; H5 10.48 9.14 9.70; H6 10.12 6.68 8.04; H7 10.86 6.14 9.54; H8 11.67 7.36 8.51; C9 7.39 8.81 8.43; C10 7.18 7.95 7.23; H11 7.56 9.87 8.25; H12 6.74 8.63 9.28; H13 7.16 8.48 6.27; H14 6.34 7.25 7.29; H15 8.08 7.18 7.03"}, {"state": "NiCl₂", "formula": "NiCl₂", "bonded_neighbours_Å": {"Ni1": "Cl3 2.04, Cl2 2.04"}, "bader_charges_e": {"Ni1": 0.99, "Cl3": -0.49}, "moments_muB": {"molecule": 2.0, "Ni1": 1.55, "Cl2": 0.22, "Cl3": 0.22}}]}, "notes_on_the_results": {"doubts": ["In the surface with 2 C₂H₅ on its Ni atom and 2 Cl fewer two Ni atoms are only 2.43 Å apart, against 3.41 at the start, so they may have bonded."]}, "run_times": ["r²SCAN+rVV10 relaxation in our DFT code, with the learned potential PET-MAD choosing the steps, 22 runs (69 to 84 atoms): 149 to 1,145 s each on 16 vCPUs (AMD EPYC, Intel Xeon).", "r²SCAN+rVV10 single point in our DFT code, with a search for lower electronic states, 22 runs (69 to 84 atoms): 85 to 547 s each on 16 vCPUs (AMD EPYC, AMD EPYC 9755, Intel Xeon).", "search for low forms with the learned potential PET-MAD and D3(BJ), 7 runs (69 to 84 atoms): 530 to 1,459 s each on 16 vCPUs (AMD EPYC, Intel Xeon).", "search for low forms with the learned potential PET-MAD and D3(BJ), 3 runs (69 to 72 atoms): 618 to 865 s each on 32 vCPUs (AMD EPYC, Intel Xeon).", "rev-vdW-DF2 single point in our DFT code, with a search for lower electronic states, 5 runs (69 to 84 atoms): 61 to 295 s each on 16 vCPUs (AMD EPYC, Intel Xeon).", "RPBE single point in our DFT code, with a search for lower electronic states, 5 runs (69 to 84 atoms): 42 to 141 s each on 16 vCPUs (AMD EPYC).", "HSE06-D3(BJ) single point in our DFT code, with a search for lower electronic states, 4 runs (69 to 78 atoms): 21 to 35 s each on one H200.", "ωB97M-V single point in our DFT code, with a search for lower electronic states, 3 runs (69 to 72 atoms): 49 to 63 s each on one H200.", "anneals by molecular dynamics, and relaxations with a learned potential, and not DFT, 4 runs (69 to 84 atoms): 103 to 132 s each on one shared H100.", "HSE06-D3(BJ) single point in our DFT code, with a search for lower electronic states (84 atoms): 681 s on 16 vCPUs (Intel Xeon).", "search for a molecule's low forms with the learned potential OrbMol-v2, 4 runs (2 to 15 atoms): 9 to 126 s each on 8 vCPUs (AMD EPYC, Intel Xeon).", "r²SCAN+rVV10 relaxation of a molecule in our DFT code, with the learned potential OrbMol-v2 choosing the steps, 5 runs (2 to 15 atoms): 13 to 533 s each on 16 vCPUs (AMD EPYC, Intel Xeon).", "r²SCAN+rVV10 single point of a molecule in our DFT code, with a search for lower electronic states, 4 runs (2 to 15 atoms): 37 to 128 s each on 8 vCPUs (AMD EPYC, AMD EPYC 9755).", "rev-vdW-DF2 single point of a molecule in our DFT code, with a search for lower electronic states, 4 runs (2 to 15 atoms): 21 to 89 s each on 8 vCPUs (AMD EPYC, AMD EPYC 9755).", "RPBE single point of a molecule in our DFT code, with a search for lower electronic states, 4 runs (2 to 15 atoms): 9 to 37 s each on 8 vCPUs (AMD EPYC, AMD EPYC 9755).", "HSE06-D3(BJ) single point of a molecule in our DFT code, with a search for lower electronic states, 2 runs (2 to 8 atoms): 17 to 24 s each on 8 vCPUs (AMD EPYC).", "ωB97M-V single point of a molecule in our DFT code, with a search for lower electronic states, 2 runs (2 to 8 atoms): 60 to 65 s each on 8 vCPUs (AMD EPYC).", "r²SCAN+rVV10 single point of a molecule in our DFT code, with a search for lower electronic states (15 atoms): 152 s on 16 vCPUs (Intel Xeon).", "HSE06-D3(BJ) single point of a molecule in our DFT code, with a search for lower electronic states (15 atoms): 174 s on 16 vCPUs (Intel Xeon).", "ωB97M-V single point of a molecule in our DFT code, with a search for lower electronic states (15 atoms): 815 s on 16 vCPUs (AMD EPYC 9755).", "HSE06-D3(BJ) single point of a molecule in our DFT code, with a search for lower electronic states (3 atoms): 13 s on one H200.", "ωB97M-V single point of a molecule in our DFT code, with a search for lower electronic states (3 atoms): 22 s on one H200.", "r²SCAN+rVV10 single point of the bulk crystal in our DFT code, with a search for lower electronic states (3 atoms): 4 s on 16 vCPUs (AMD EPYC).", "rev-vdW-DF2 single point of the bulk crystal in our DFT code, with a search for lower electronic states (3 atoms): 5 s on 16 vCPUs (AMD EPYC).", "RPBE single point of the bulk crystal in our DFT code, with a search for lower electronic states (3 atoms): 4 s on 16 vCPUs (AMD EPYC).", "HSE06-D3(BJ) single point of the bulk crystal in our DFT code, with a search for lower electronic states (3 atoms): 46 s on 16 vCPUs (AMD EPYC).", "ωB97M-V single point of the bulk crystal in our DFT code, with a search for lower electronic states (3 atoms): 14 s on one H200."]}